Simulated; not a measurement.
{"material": "amorphous SiO₂/largely crystalline HfO₂ with an oxide layer of 50% Dy and 50% Ti", "family": "dipole layers between amorphous silica and largely crystalline hafnia", "design": {"dopant": "Dy", "codopant": "Ti", "share": 50}, "added_cations_1e14_per_cm2": {"Dy": 3.63, "Ti": 3.63}, "method": "Learned potentials made this structure. NEP89 quenched the two films, and PET-MAD relaxed them, and then, with every mass set to 25 u, melted the middle of the stack at 5000 K, held it at 3200 K for 4.5 ps, cooled it to 1400 K in 9 ps and then to 100 K, and relaxed it. r²SCAN in our DFT code at 500 eV (PAW, Γ point, dipole correction) then relaxed it for up to 12 steps, towards 0.12 eV/Å. Atoms tagged 0 stayed where the potentials put them, and those tagged 2 moved as one body. The undoped stacks' and crystalline oxides' values were calculated beforehand in our DFT code, with the same PAW files. A threshold shift is the vacuum step of a blank, which is the same stack with a layer of HfO₂, less this stack's. The learned potential is poor for open 4f shells, so it melted Y in place of Dy, and only the DFT relaxation tells the two apart. There Dy is trivalent, with its 4f electrons held in the core, so their levels are left out of the gap.", "check_against_measurements": {"summary": "This method missed its check against measured shifts twice. At first, against the stack with no layer, only three of La, Al, Y, Mg and Sc had the right sign, where four were asked. The blank was brought in after that, and Ti, Ta, Sr and three lanthanides were tried, the last with Y standing in for them in the melt. Differences between layers were then 0.32 V off (root mean square), where 0.25 was allowed and predicting no change gives 0.44. Against the blank, ten of the 11 shifts were too negative, and two of the three measured as positive weren't reproduced. The most negative shift was about twice the largest reported for it, and for the four new elements with negative measured shifts, differences were no better than predicting none. So the check supports a large change's direction, and not its size. Most measured doses are unknown, and two values are inferred from abstracts. The other elements, and the gap, thickness and energy, are unchecked.", "properties": {"threshold shift": {"bar": "missed, with differences between layers 0.32 V off, where 0.25 was allowed and predicting no change gives 0.44, and two of three measured positive shifts not reproduced", "least_change_taken_as_resolved": "0.75 V"}}}, "limits": "There is no silicon channel, gate metal or fixed charge, and the layer was put at the interface by hand. The potentials have no explicit long-range electrostatics. PET-MAD's energies favour large dipoles more than r²SCAN's do, so it probably exaggerates differences between layers. The slab's free faces can set its gap. The melt's height is fixed by an assumed volume for each oxide, which the added thickness mostly repeats.", "caution": "Some of these results are doubtful; see the notes after them.", "zero_of_the_shifts": "The blank only adds HfO₂ to HfO₂, which should shift nothing, yet its vacuum step lies 0.26 ± 0.05 V from that of the stack with no layer, for an unknown cause. So the zero of these shifts is unsure by about that much, and those from the blank were mostly more negative than the measured ones. This layer's mean shift is negative from the blank and positive from the stack with no layer, so the calculation doesn't show which way it moves a threshold.", "cells": 127, "threshold_shift_V": {"mean": -0.219, "standard_error": 0.068}, "added_thickness_angstrom": {"mean": 2.481, "standard_error": 0.024}, "slab_gap_r2SCAN_plus_HSE06_opening_eV": {"mean": 4.385, "standard_error": 0.044}, "energy_per_cation_from_crystalline_oxide_eV": {"mean": -0.028, "standard_error": 0.031}, "single_cells_shifts_V": [1.61, -0.03, 0.39, -0.63, -0.25, 0.79, -0.93, -2.76, -0.18, 0.99, -1.51, -0.39, -0.79, 0.39, 0.11, 0.47, -1.81, -0.37, 0.49, 0.67, -1.45, -0.08, -0.88, -0.8, 0.97, 0.01, -0.14, -0.5, -0.12, 0.74, -0.44, -0.79, -0.87, 0.69, 0.39, -0.96, 0.06, 0.26, -0.59, -0.77, -0.25, 0.52, 0.73, -0.39, 0.05, 0.13, 1.04, 0.54, -0.08, 1.07, 0.37, -0.42, 0.32, -0.14, 0.11, -0.01, -1.16, 0.25, -1.02, 0.39, -2.18, 0.31, -0.31, -1.2, 0.04, -0.11, -0.13, -0.64, 0.31, -0.09, 1.36, 0.46, 0.04, -0.67, -0.61, -0.15, -1.35, -0.67, -0.3, -0.54, -0.66, -1.09, -0.06, 0.47, -1.88, -1.83, -0.4, -0.94, -0.47, -0.98, -0.86, 0.06, -0.43, 0.44, -0.09, -0.17, 0.17, -1.04, -1.29, 0.12, -1.52, -0.84, 1.54, 1.38, 0.59, -0.42, -0.68, 0.09, -0.22, 0.45, -1.51, -0.0, -0.25, -0.09, 1.14, 0.2, -1.2, -0.01, -0.67, -0.41, 0.13, 0.38, -0.77, -1.09, 0.42, 0.24, -0.36], "report": "Means over 127 cells, each ± its standard error. Learned potentials melted, quenched and relaxed them, and r²SCAN relaxed their middles further.\nLeft out: 1 because an atom of the melt reached an outer face.\nThreshold shift from the blank: −0.22 ± 0.07 V. Single cells scatter by 0.77 V, with quartiles of −0.68, −0.14 and +0.31 V.\nThat is a dipole of −0.08 ± 0.03 D for each added cation, counted positive where the hafnia's side is positive.\nFrom the stack with no layer, the shift would be +0.05 ± 0.07 V. The check against measurements didn't settle which zero is better. The two zeros give opposite signs here.\nFormal ionic charges on the same atoms, with no electronic screening, would give −0.86 ± 0.30 V from the blank.\nIn 4 of the cells, HSE06 at fixed atoms moves the shift by +0.01 ± 0.01 V. That isn't included.\nMeasured with Dy alone, in other stacks: about −0.25 V from a 1 nm cap, of which an unknown share reached the interface (Van Elshocht et al., Journal of Vacuum Science and Technology B 27, 209, 2009).\nMeasured with Ti alone, in other stacks: about +0.25 V for 1 nm of its oxide (Maeng et al., Applied Physics Letters 96, 082905, 2010).\nDy: effective coordination number 5.3, with Dy–O bonds of 2.27 Å. Of its oxygens, 39% also bind Si and 56% Hf. Its depths have a standard deviation of 1.7 Å.\nTi: effective coordination number 4.3, with Ti–O bonds of 1.87 Å. Of its oxygens, 28% also bind Si and 57% Hf. Its depths have a standard deviation of 1.7 Å.\nAgainst the stack with no layer, Si–O–Si bridges change by −1.6 ± 0.2 a cell, and oxygens on just one Si by +3.2 ± 0.4. Against the blank, whose HfO₂ itself opens about two bridges, they change by +0.5 ± 0.2 and −0.9 ± 0.3.\nThickness added to the stack with no layer: +2.48 ± 0.02 Å. The melt was held 2.53 Å taller, by an assumed 34.9 Å³ for each added cation with its oxygen, so this thickness mostly repeats an input.\nGap of the whole slab: 4.39 ± 0.04 eV, against 5.09 in the blank. It is r²SCAN's mean of 3.10 eV, plus the 1.28 eV that HSE06 adds in 4 of the cells.\nIn r²SCAN the highest filled state lies 95% on O, with 33% in the two unmelted outer layers. In r²SCAN the lowest empty state lies 74% on Ti, 21% on O, with 1% in the two unmelted outer layers. A state's shares are as our DFT code divides it among the atoms, and another division would give other shares.\nEnergy to take in a cation from Dy₂O₃ (space group 206, relaxed in r²SCAN in VASP) and TiO₂ (space group 136, relaxed in r²SCAN in VASP): −0.03 ± 0.03 eV. It includes what the fast quench leaves in the glass.\nThe learned potential is poor for open 4f shells, so it melted Y in place of Dy, and only the DFT relaxation tells the two apart. There Dy is trivalent, with its 4f electrons held in the core, so their levels are left out of the gap.\nr²SCAN's root mean square force on the melted atoms was 0.17 eV/Å before it relaxed them. The largest force left in a cell has a median of 0.10 eV/Å, and is at most 2.34.", "notes_on_the_results": {"known_limit": "Where our DFT code holds a lanthanide's 4f shell in the core, it uses pslibrary's PAW files with an added f projector. That projector was set by agreement with VASP, so a repeat in VASP isn't wholly independent. "}, "run_times": ["melt and quench of 2 cells with the learned potential PET-MAD, 64 runs (166 atoms): 2,446 to 5,198 s each on 4 vCPUs (AMD EPYC, Intel Xeon).", "r²SCAN relaxation in our DFT code, 127 runs (166 atoms): 114 to 1,018 s each on 16 vCPUs (AMD EPYC, Intel Xeon).", "HSE06 single point in our DFT code, 4 runs (166 atoms): 541 to 1,932 s each on 16 vCPUs (AMD EPYC, Intel Xeon)."]}